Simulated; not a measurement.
{"property": "core-level binding energies and their shifts (XPS)", "surface": "bare W(110)", "species": "What this step leaves on the surface.", "step": "Ligand's decomposition on a metal, on bare W(110): first Me is adsorbed alone; and in this step it breaks at its C–H bond", "equation": "Me* → CH₂* + H*", "notation": "A star marks what is bound to the surface.", "molecules": ["CH₄, methane"], "structure_from": "r²SCAN+rVV10 in our DFT code relaxed it, after a search with a learned potential. In that functional the step's energy is -0.52 eV, where a negative one is downhill. That doesn't show that the step occurs, and the product may have lower forms.", "series": ["Core levels after a step on several surfaces: first Me is adsorbed alone; and in this step it breaks at its C–H bond, changing the surface", "Core levels after a step on bare W(110): first L is adsorbed alone; and in this step it breaks at its C–H bond, changing the ligand L"], "slab": "The slab was cut from the bulk crystal, with 4 atomic layers. The lowest 2 are held at the bulk's places. Here its cell has 64 W, C and 3 H in all, on 1.13 nm², which makes 0.88 of the added species per nm².", "definition": "A binding energy is the energy that takes one electron out of that atom's core shell, with the other electrons relaxed and the nuclei held, as in the main line of an X-ray photoelectron spectrum (XPS). It counts from the Fermi level. For a shift from a gas, the clean face's work function is added. A shift is this line less the other, so that a positive one is a higher binding energy. Its initial-state part is the change in the depth of the shell's Kohn–Sham level without a hole, and its final-state part is the rest, which is negative where the hole is better screened. Satellites, multiplets and vibrations are left out.", "method": "Plane-wave PAW DFT in VASP 6.6.1, in r²SCAN, RPBE and PBEsol, all on that one structure, with a cutoff of 450 eV, real-space projectors, Gaussian smearing of 0.15 eV, a Γ-centred 3×3 mesh, and the Coulomb kernel cut off across the vacuum. The PAW files are W_sv_GW, C and H. Each energy is the difference of two self-consistent total energies, with and without the hole (ΔSCF). The hole is spherical and has no spin, and the rest of the core is frozen. The runs have no spin. The electron goes to the Fermi level. Our own classical correction, for a charge and its mirror image with the calculated dipole, takes out the repulsion of the hole's periodic images. Charges are Bader's, from critic2, and count the hole's own. They're only a rough guide to a shift, since a hole makes its atom's basin swell, and the border between two atoms of one element moves easily. So a species' gain of Bader electrons overstates what the hole draws from the slab, most of all where its atom is bonded to the surface. A bond here is a distance within about 0.4 Å of the sum of two covalent radii.", "scale": "The calculation gives only differences, so each functional is made to match one measured line of each element, which no shift depends on: C 1s at 290.84 eV in CH4 gas (as given by Wang and Chong, 2025); W 4f7/2 at 31.4 eV from the Fermi level in tungsten (as given by the X-Ray Data Booklet).", "known_errors": "Our lab check was on faces of metals, clean and with atoms or small molecules. r²SCAN missed 19 measured shifts of the substrate's own top atoms by 0.07 eV on average, or 20% of their mean size (RPBE by 0.06 eV and PBEsol by 0.06 eV), and by 0.1 at most, and had the right sign in 15 of the 15 of 0.2 eV or more. It missed 34 binding energies by 0.20 eV on average, or 0.05% (RPBE by 0.26 eV and PBEsol by 0.27 eV), and by 0.7 at most. In a change of those from one species or surface to another it missed by 0.29 eV, or 23% of the changes' mean size. That met our own marks. It had no case like this one, with such a species on this sort of substrate, so these values' errors may be larger. On the molecules by which we chose the PAW files, r²SCAN's shifts differed on average from those of all-electron PySCF, whose whole core relaxes, by 0.05 eV for C (1%; 10 molecules; 0.03 eV in the final-state part alone) and 0.07 eV for W (1%; 4 molecules; 0.03 eV in the final-state part alone). In tests on Al, Cu or Ru, a line moved by 0.02 eV on average and 0.07 at most with the holes twice as far apart, at the same coverage (6 holes, in PBEsol); by 0.01 eV on average and 0.02 at most with a finer k-mesh (6 holes, in PBEsol); by 0.04 eV on average and 0.14 at most with a cutoff of 600 eV and exact projectors (6 holes, in r²SCAN). At the top of a tall species the holes' distance moved one by 0.11 eV. No thicker slab of a metal was tested. No shift of a surface species from a free molecule was checked against measurements, and such a one also has the error of the face's vacuum level. The lines are for this coverage, and include the field of the species in the other cells. In three PBEsol tests outside metals, a quarter of the coverage moved a line by 0.14 to 0.37 eV, or 14 to 27% of the species' change to the vacuum level. A line also depends on its structure: bonds 0.02 Å shorter moved one molecule's Hf 4f by 0.22 eV.", "substrate": {"about": "Its own lines are of a hole in a supercell of 64 atoms of the bulk crystal, at the slab's calculated lattice. The scales' crystals have lattices of their own, so even a pure metal's line can differ a little from the one that sets its scale.", "binding_energy_eV": {"W 4f7/2": {"r²SCAN": 31.39, "RPBE": 31.39, "PBEsol": 31.39}}, "clean_face's_work_function_eV": {"r²SCAN": 4.92, "RPBE": 4.68, "PBEsol": 4.92}, "work_function_with_the_species_in_r²SCAN_eV": 4.59}, "lines": [{"line": "C 1s", "atom": "C1", "which_is": "C in CH2, bonded to 2 H, and to 3 W of the surface", "atoms_like_it_with_itself": 1, "bond_lengths_ang": {"H": [1.1, 1.16], "surface W": [2.17, 2.2, 2.35]}, "height_over_the_clean_face's_outermost_heavy_atom_ang": 1.5, "binding_energy_eV": {"r²SCAN": 283.55, "RPBE": 283.64, "PBEsol": 283.77}, "shifts": [{"from": "free CH4's C bonded to 4 H", "eV": {"r²SCAN": -2.37, "RPBE": -2.51, "PBEsol": -2.16}, "initial-state_part_in_r²SCAN_eV": 2.36, "final-state_part_in_r²SCAN_eV": -4.73}], "in_r²SCAN": {"bader_charge_without_and_with_the_hole_e": [-0.97, -1.41], "species'_gain_of_bader_electrons_with_the_hole": 0.81, "correction_for_the_hole's_images_already_included_eV": 0.0}}, {"line": "W 4f7/2", "atom": "W2", "which_is": "surface W bonded to H and 10 W, and to C of the species", "atoms_like_it_with_itself": 1, "bond_lengths_ang": {"H": [1.99], "W": "2.71 to 3.24", "species C": [2.2]}, "height_over_the_clean_face's_outermost_heavy_atom_ang": 0.0, "binding_energy_eV": {"r²SCAN": 31.36, "RPBE": 31.35, "PBEsol": 31.35}, "shifts": [{"from": "the substrate's own line", "eV": {"r²SCAN": -0.03, "RPBE": -0.04, "PBEsol": -0.05}, "initial-state_part_in_r²SCAN_eV": 0.14, "final-state_part_in_r²SCAN_eV": -0.17}], "in_r²SCAN": {"bader_charge_without_and_with_the_hole_e": [0.2, -0.37], "correction_for_the_hole's_images_already_included_eV": 0.0}}, {"line": "W 4f7/2", "atom": "W3", "which_is": "surface W bonded to H and 10 W", "atoms_like_it_with_itself": 3, "bond_lengths_ang": {"H": [2.03], "W": "2.69 to 3.18"}, "height_over_the_clean_face's_outermost_heavy_atom_ang": 0.0, "binding_energy_eV": {"r²SCAN": 31.24, "RPBE": 31.23, "PBEsol": 31.24}, "shifts": [{"from": "the substrate's own line", "eV": {"r²SCAN": -0.15, "RPBE": -0.16, "PBEsol": -0.16}, "initial-state_part_in_r²SCAN_eV": 0.07, "final-state_part_in_r²SCAN_eV": -0.22}], "in_r²SCAN": {"bader_charge_without_and_with_the_hole_e": [0.09, -0.49], "range_of_the_like_atoms'_initial-state_shifts_from_this_one_eV": [-0.09, 0.0], "correction_for_the_hole's_images_already_included_eV": 0.0}}, {"line": "W 4f7/2", "atom": "W4", "which_is": "surface W bonded to 10 W, and to C of the species", "atoms_like_it_with_itself": 2, "bond_lengths_ang": {"W": "2.70 to 3.24", "species C": [2.17]}, "height_over_the_clean_face's_outermost_heavy_atom_ang": 0.0, "binding_energy_eV": {"r²SCAN": 31.26, "RPBE": 31.24, "PBEsol": 31.25}, "shifts": [{"from": "the substrate's own line", "eV": {"r²SCAN": -0.13, "RPBE": -0.15, "PBEsol": -0.14}, "initial-state_part_in_r²SCAN_eV": 0.04, "final-state_part_in_r²SCAN_eV": -0.17}], "in_r²SCAN": {"bader_charge_without_and_with_the_hole_e": [0.23, -0.37], "correction_for_the_hole's_images_already_included_eV": 0.0}}], "agreement_of_the_functionals": {"shifts_whose_sign_they_agree_on": 3, "shifts_whose_sign_they_disagree_on": 0, "other_shifts_within_0.1_eV_of_zero_in_one_or_more": 1, "their_mean_span": "0.10 eV, or 15% of the shifts' mean size"}, "clean_face's_top_atoms'_binding_energies_in_r²SCAN_eV": ["W bonded to 10 W, 0.0 Å deep: 31.16", "W bonded to 14 W, 2.2 Å deep: 31.40"], "structure": {"about": "In Å, with z along the outward normal. The atoms with lines are numbered, and the rest of the species and the slab's nearest atoms follow.", "cell_ang": [[10.951, 0.0, 0.0], [-3.65, 10.325, 0.0], [0.0, 0.0, 20.0]], "atoms": ["C1 0.00 0.00 0.00", "W2 -0.70 -1.51 -1.43", "W3 2.96 -4.06 -1.43", "W4 1.20 1.11 -1.42", "H 0.03 0.51 0.97", "H -0.01 -1.10 0.38", "H 2.61 -5.76 -0.37", "W -1.56 1.06 -1.40", "W 3.88 -2.78 -3.61", "W 2.09 -1.51 -1.41", "W 2.07 -5.37 -3.61", "W 2.08 2.38 -3.64", "W -1.59 -2.81 -3.64", "W 0.25 -0.21 -3.62", "W 0.22 -4.06 -1.46", "W 0.26 3.65 -1.45", "W 3.91 1.08 -1.45", "W -3.42 -1.50 -1.47", "W 5.73 -4.09 -1.46", "W -2.49 -0.21 -3.61", "W 1.15 -2.79 -3.61", "W 2.98 3.65 -1.46", "W 2.98 -0.21 -3.60", "W -0.65 2.37 -3.61", "W -2.50 -4.08 -1.46", "W 4.81 -5.37 -3.61", "W 4.79 -1.50 -1.46", "W 1.16 -6.68 -1.43"]}, "run_times": ["the ground state of a slab in VASP, in PBEsol and then RPBE and then r²SCAN (68 atoms): 6,114 s on 16 vCPUs (AMD EPYC).", "a core hole of a slab in VASP, in PBEsol and then RPBE and then r²SCAN, 4 runs (68 atoms): 4,276 to 8,851 s each on 16 vCPUs (AMD EPYC, Intel Xeon)."]}